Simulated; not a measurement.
{"formula": "Na3BaSr2Sb3", "space_group": "Amm2", "property": "band gap", "method": {"name": "HSE06, without phonons or spin–orbit coupling, but for the values that name the coupling", "program": "dft", "known_error": "In our tests on 150 semiconductors to which it gave 1 to 4 eV, HSE06 missed the measured gap by 0.3 eV on average, and was up to about 1 eV too narrow in ionic ones."}, "notes": ["The change that spin–orbit coupling makes to the gap is from HSE06 made self-consistent with it.", "In our tests on 16 gaps under 4 eV, HSE06 with the coupling was 0.2 eV narrower than measured on average, and it can be 1 eV narrower in an ionic crystal."], "structure": {"cell": {"a": 4.913, "b": 14.52, "c": 8.222}, "sites": [["Na", "2a", 0, 0, 0], ["Na", "4d", 0, 0.1205, 0.3606], ["Ba", "2b", 0.5, 0, 0.6646], ["Sr", "4e", 0.5, 0.2083, 0.0353], ["Sb", "2b", 0.5, 0, 0.2338], ["Sb", "4d", 0, 0.1714, 0.7443]], "relaxed_in": "r²SCAN+rVV10", "starting_structure": "a calculated one from the Open Quantum Materials Database"}, "values": {"band_gap_eV": 1.57, "gap_type": "direct", "valence_top_at": "Γ", "conduction_bottom_at": "Γ", "least_direct_gap_eV": 1.57, "band_gap_with_spin_orbit_eV": 1.42, "least_direct_gap_with_spin_orbit_eV": 1.42}, "ground_state": {"method": "r²SCAN+rVV10", "program": "dft", "energy_above_hull_meV_per_atom": 1, "band_gap_eV": 1.36, "band_gap_with_spin_orbit_eV": 1.23, "magnetic_order": "none"}, "run_times": {"this_property": ["HSE06 single point with band energies (9 atoms, 48 k-points, bands at 2 k-points): 20 s on 16 vCPUs (AMD EPYC).", "HSE06 single point (9 atoms, 12 k-points): 9 s on 16 vCPUs (AMD EPYC).", "HSE06+SOC single point (9 atoms, 12 k-points): 41 s on 16 vCPUs (AMD EPYC).", "Together these used 19 vCPU-minutes."]}}